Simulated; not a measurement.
{"formula": "AgInSe2", "space_group": "I-42d", "property": "relaxed structure and ground state", "method": {"name": "PBE", "program": "dft", "in_general": "The crystal is relaxed with density functional theory in a plane-wave PAW code, using PBE, a GGA functional, with spin. DFT starts from a learned potential's guess (PET-MAD or PET-OMat) where that lies near the starting structure, and from the starting structure too where the guess goes far. A few collinear magnetic orders are tried wherever a moment survives, and the relaxation keeps the starting symmetry unless such an order lowers it. All this is at 0 K, for perfectly ordered crystals, without zero-point energy, spin–orbit coupling, a Hubbard U or long-range dispersion forces."}, "structure": {"cell": {"a": 6.195, "c": 12.067}, "sites": [["Ag", "4a", 0, 0, 0], ["In", "4b", 0, 0, 0.5], ["Se", "8d", 0.2538, 0.25, 0.125]], "relaxed_in": "PBE", "starting_structure": "a measured one from the Crystallography Open Database", "before_relaxation": {"space_group": "I-42d", "cell": {"a": 6.104, "c": 11.712}, "sites": [["Ag", "4a", 0, 0, 0], ["In", "4b", 0, 0, 0.5], ["Se", "8d", 0.2585, 0.25, 0.125]]}}, "values": {"volume_Å3_per_atom": 28.94, "density_g_per_cm3": 5.46, "formation_energy_eV_per_atom": -0.425, "band_gap_eV": 0.0, "magnetic_order": "none"}, "measured": ["Measured at an unlisted temperature: a = 6.104 Å and c = 11.712 Å (Japanese Journal of Applied Physics 19, 85, 1980; COD 1509409). The relaxed volume is 6.1% larger. In the measured cell, the relaxed fractional coordinates put every atom within 0.03 Å of its measured place."], "notes_on_the_results": {"notes": ["Relaxed AgInSe₂: space group I-42d, 8 atoms in the primitive cell, 28.94 Å³ per atom, 5.46 g/cm³", "Neighbours: Ag has 4 Se at 2.67 Å [AgSe₄ tetrahedron]. In has 4 Se at 2.65 Å [InSe₄ tetrahedron]. Se has 2 In at 2.65 Å and 2 Ag at 2.67 Å.", "Formation energy: −0.425 eV per atom, from fcc Ag (space group Fm-3m), tetragonal In (space group I4/mmm) and trigonal Se (space group P3_121).", "Magnetism: no moments. No lower state came from starting with parallel spins.", "Band gap (PBE): none, or under 0.05 eV, as the valence and conduction bands touch or nearly do. They are at most 0.01 eV apart, and the search goes no further. The density of states at the Fermi level, averaged over about 0.1 eV, is under 0.02 per eV per atom."]}, "run_times": {"this_calculation": ["PBE single point, 5 runs (8 atoms): from 5 s (147 k-points, light settings) to 19 s (147 k-points, spin-polarised, light settings) on 4 vCPUs (AMD EPYC), summing to 53 s.", "PBE relaxation (8 atoms, 200 k-points, 6 steps): 35 s on 4 vCPUs (AMD EPYC).", "PBE single point with band energies, 3 runs (8 atoms, 200 k-points): from 8 s (bands at 11 k-points) to 24 s (bands at 113 k-points) on 4 vCPUs (AMD EPYC), summing to 40 s.", "PBE single point with band energies (8 atoms, 200 k-points, bands at 303 k-points): 17 s on 16 vCPUs (AMD EPYC).", "Together these used 13 vCPU-minutes."]}}